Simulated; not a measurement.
{"formula": "W", "space_group": "Im-3m", "property": "sound speeds, the Debye temperature, and rough estimates of the thermal conductivity", "method": {"name": "Christoffel's equation for sound, starting from the crystal as relaxed in OFR2", "program": "VASP 6.6.1", "run_in": "OFR2", "by_quantity": ["Debye temperature, longitudinal speed of sound, transverse speed of sound: OFR2, from the elastic constants"], "in_general": "The elastic constants, from strained cells in the ground state's own method, give the speeds and the Debye temperature. Cahill's model gives the conductivity of a glass, and Slack's formula a rough one for the crystal, with no scattering calculated and the anharmonicity guessed from Poisson's ratio. In our test on 51 measured crystals, with r²SCAN's elastic constants, Slack's was typically off by a factor of 2.6, either way. The ground state's own program gives the stresses. Our own scripts fit the elastic constants to them, and apply the published formulas."}, "values": {"longitudinal_sound_speed_of_a_polycrystal_in_km/s": 5.25, "shear_sound_speed_of_a_polycrystal_in_km/s": 2.85, "Debye_mean_of_the_sound_speeds_in_km/s": 3.18, "highest_sound_speed_in_any_direction_in_km/s": 5.33, "lowest_sound_speed_in_any_direction_in_km/s": 2.78, "acoustic_impedance_of_a_polycrystal_in_MRayl": 102.2, "Debye_temperature_from_the_elastic_constants_in_K": 378, "least_lattice_thermal_conductivity_at_300_K_by_Cahill's_model_in_W/(m_K)": 0.87, "lattice_thermal_conductivity_at_300_K_by_Slack's_formula_in_W/(m_K)": null}, "structure": {"cell": {"a": 3.155}, "sites": [["W", "2a", 0, 0, 0]], "relaxed_in": "OFR2", "starting_structure": "a measured one from the Crystallography Open Database"}, "notes_on_the_results": {"notes": ["Sound, from the elastic constants by VASP's OFR2: in a polycrystal 5.25 km/s lengthwise and 2.85 in shear, from a bulk modulus of 327 GPa, a shear modulus of 158 GPa and a density of 19.45 g/cm³. Its acoustic impedance is 102.2 MRayl.", "The three waves' speeds in km/s are 5.33, 2.78 and 2.78 along a. Over all directions they range from 2.78 to 5.33.", "Debye temperature: 378 K, from a mean speed of 3.18 km/s, which is over the single crystal's directions and weights the slowest waves most.", "Cahill's model gives 0.87 W/(m K) at 300 K for the conductivity that its lattice would have as a glass, which is roughly the least that it could have.", "In OFR2 it is a metal, whose electrons carry and scatter heat, so Slack's estimate is left out."]}, "run_times": {"this_calculation": ["The learned potential PET-OMat, finite-difference Hessian to precondition DFT's relaxation, 2 runs (1 atom): 1 s each on 4 vCPUs (Intel Xeon).", "VASP, OFR2 relaxation in a fixed cell for the elastic constants, 2 runs (1 atom, 30×30×30 k-mesh, 1 step): 2.2 to 2.4 min each on 16 vCPUs (AMD EPYC).", "Together these used 75 vCPU-minutes."]}}